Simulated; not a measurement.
{"formula": "MgHgSi2P4", "space_group": "I-4", "property": "point defect", "of": {"defect": "C on P's site"}, "method": {"name": "HSE06 supercell at one k-point, with the atoms held where r²SCAN left them after a search in PBEsol, and corrected for its size", "program": "VASP 6.6.1, with our DFT code for the band gap and the permittivities, and pydefect 0.10.1 for the correction"}, "notes": ["Charges from +1 to −1 were calculated, in a supercell of 48 atoms whose images lie 10.4 Å apart. There, at one mean-value k-point, away from Γ, VASP relaxed ten defect structures with PBEsol, and then, with r²SCAN, the best at each charge that the defect held. A relaxation stops, often at its first step in the second functional, once it is predicted to gain under 4 meV more in the first or 8 meV in the second, and that gain is counted. One that runs out of steps may have up to 50 meV left. The size correction (after Kumagai and Oba) uses a static permittivity of 12.2 to 13.0 by axis.", "VASP then ran HSE06 on three of the defect's structures and on the perfect cell, with the atoms held. Those are the states that were stable in r²SCAN or might become so, and the hybrid hasn't tested any other charge. The valence-band top is the perfect cell's highest level, moved by r²SCAN's step from its k-point to the true top, and the gap of 2.2 eV is HSE06's by our DFT code. These values leave out spin–orbit coupling, which hardly changes the ground state's gap.", "Only the nearest neighbours are listed, so longer bonds may be left out.", "The remaining notes are on the crystal's structure and ground state.", "The gap in r²SCAN is typically 20 to 30% too narrow, by our tests."], "caution": "Some of these results are doubtful; see the notes after them.", "structure": {"cell": {"a": 5.675, "c": 10.427}, "sites": [["Mg", "2a", 0, 0, 0], ["Hg", "2c", 0, 0.5, 0.25], ["Si", "2b", 0, 0, 0.5], ["Si", "2d", 0, 0.5, 0.75], ["P", "8g", 0.2064, 0.7467, 0.6231]], "relaxed_in": "r²SCAN", "starting_structure": "a calculated one from the Open Quantum Materials Database"}, "values": {"host_band_gap_eV": 2.2, "stable_charges": null, "transition_levels": [{"charges": "+1/-1", "above_valence_band_eV": null, "below_conduction_band_eV": null}]}, "ground_state": {"method": "r²SCAN", "program": "our DFT code", "energy_above_hull_meV_per_atom": 0, "magnetic_order": "none"}, "notes_on_the_results": {"notes": ["As the Fermi level rises through the gap, the defect's charge seems to go from +1 to −1. (+1/−1) isn't settled: at a charge of 0, the search for a trapped hole found only one that has at most a quarter of its orbital on any one atom, and whose depth this method can't give. Whatever that state's energy, the charges +1 and −1 cross 0.55 eV above the valence-band top and 1.64 eV below the conduction-band bottom, so the acceptor level is at least that deep. The charge of +1 may not be stable at all, since the state at a charge of 0 may lie lower.", "Counting from the valence-band top, the study from r²SCAN's energies, in the same gap, has (+1/−1) unsettled at 0.48 eV.", "At a charge of −1, it has 2 Si at 1.85 Å, 1 Mg at 2.22 Å and 1 Hg at 2.31 Å, where P had 2 Si at 2.25 Å, 1 Mg at 2.53 Å and 1 Hg at 2.57 Å. At a charge of +1, it has 2 Si at 1.90 Å, 1 P at 1.92 Å and 1 Mg at 2.26 Å, where P had 2 Si at 2.25 Å, 1 Mg at 2.53 Å and 1 Hg at 2.57 Å (of which 1 Hg is now 3.90 Å away), and lies 0.9 Å off the site, and one P atom has moved 0.9 Å towards the defect's site.", "These further numbers aren't settled. By HSE06's own states, at +1, 0 and −1, (0/−1) lies 0.80 eV inside the valence band."], "on_the_method": {"known_error": "Only two deep acceptors' levels were checked, which were 0.06 and 0.13 eV deeper than measured."}}, "run_times": {"this_property": ["Our DFT code, r²SCAN single point (8 atoms, 4×4×4 k-mesh): 7 s on 4 vCPUs (AMD EPYC).", "Our DFT code, HSE06 single point with band energies (8 atoms, 4×4×4 k-mesh, bands at 6 k-points): 59 s on 16 vCPUs (AMD EPYC).", "Our DFT code, r²SCAN single point with band energies (8 atoms, 5×5×5 k-mesh, bands at 4 k-points): 7 s on 4 vCPUs (AMD EPYC).", "Our DFT code, r²SCAN DFPT Γ-point phonons, permittivity and Born charges with their ground state (8 atoms, 5×5×5 k-mesh, further k-points of its own for the field's response): 32 s on 16 vCPUs (AMD EPYC).", "pydefect, finite-size charge corrections, 16 runs: 2 to 3 s each on 4 vCPUs, summing to 36 s.", "Its runs, timed or not, include those on the perfect crystal, and the semilocal search for the defect's structures."]}}